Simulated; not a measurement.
{"layers_of": "RuCp", "formula": "RuC5H5", "series": "Only the coverage changes.", "abbreviations": {"Cp": "cyclopentadienyl, C5H5"}, "face": "RuAl(110)", "about": "Part of a network of reactions for the thermal atomic layer deposition of RuAl on itself. The slab was cut from the crystal at rev-vdW-DF2's lattice (a = 2.993 Å), and is 6.3 Å thick, with its lowest 50% of atoms held and Al and Ru outermost. In rev-vdW-DF2 its surface energy is 42% above that of the lowest face that was tried, (100), at chemical potentials midway between those of the film's equilibria with its two neighbouring solids. In rev-vdW-DF2's tests of this slab with Cl, CO and an adatom, a finer k-mesh than the energies' moved an energy of adsorption by up to 0.007 eV (0.4%), a wider cell (where the site was the same) by 0.01 eV (0.6%), and more held layers by 0.05 eV (2.7%), where the percentages are of those energies' mean size. The clean slab has no moment in rev-vdW-DF2, but r²SCAN+rVV10 has a magnetic state that is 1 meV an atom lower, which isn't used.", "method": "Plane-wave PAW DFT in our DFT code. rev-vdW-DF2 made the structures and vibrations, from starts that learned potentials proposed, and r²SCAN+rVV10, optB88-vdW and RPBE are single points on those structures. optB88-vdW is close kin to rev-vdW-DF2, so their agreement shows little. RPBE has no dispersion, so it binds large fragments too weakly, to the slab and to each other. A star marks what is adsorbed. Energies are electronic, with no zero-point energy unless they say so. PET-MAD ran with D3 dispersion. The slab is Al56Ru56, with its lowest 56 atoms held, in a cell of 1.77 nm² by 25 Å, with a dipole correction. Its k-mesh is 2×2 shifted for structures and 3×3 shifted for energies, which are extrapolated from a Gaussian smearing of 0.2 eV. Each energy had a search for lower electronic states. rev-vdW-DF2's also tested for a magnet, and the other methods have spin only where it found one. Each layer is the lowest that was found with every copy whole and touching the slab, and with no atom of the slab over about 1.8 Å from its site. It has to repeat with the cell, so an order that doesn't fit is missed. Copies may not come within bonding distance, of about 1.25 single bonds, except by metal, Si or B atoms, or as bare P. Nothing here tests a layer against breaking up, or against a compound of the film. The cell holds only a few copies, and some counts can't pack evenly in it. So where the binding jumps, and by how much, depends on the cell as well as on the ligand. ", "known_errors": ["Against 9 binding energies of H, O and small molecules on Ru, Rh and Ir, derived from measurements, the mean absolute error was 0.33 eV (29% of the mean size) in rev-vdW-DF2, 0.49 (43%) in r²SCAN+rVV10, 0.33 (29%) in optB88-vdW and 0.29 (25%) in RPBE. In rev-vdW-DF2, all of them were too strong. RPBE's error is mostly that of NH₃ and two alkanes, which it binds too weakly or not at all. In rev-vdW-DF2, 7 differences between them of over 0.2 eV (0.61 on average) were 25% off, and 100% had the right sign. So rev-vdW-DF2 missed our pass mark (0.2 eV and 25%, with differences under 50% off and 85% right in sign). Trends between faces are barely tested. No measured case had a halogen, a precursor or a large ligand, or was on Mo or a compound.", "Against the 7 densest layers seen in vacuum on Ru and Rh, the mean absolute error was 0.10 of a layer (17% of the mean size) in rev-vdW-DF2, 0.14 (23%) in r²SCAN+rVV10, 0.10 (17%) in optB88-vdW and 0.08 (14%) in RPBE. Ours end where one more molecule binds by under 30 kT, partly at assumed temperatures, and Cl's and Br's were 56% and 31% too dense in rev-vdW-DF2, though slow sticking may limit the measured ones. Against 2 measured falls of binding with coverage on Ru, the mean absolute error was 0.18 eV (41% of the mean size) in rev-vdW-DF2, 0.15 (34%) in r²SCAN+rVV10, 0.18 (40%) in optB88-vdW and 0.07 (16%) in RPBE. So rev-vdW-DF2 met our pass mark (20% in the layers, and 0.2 eV and 50% in the falls). No measured case was of a large ligand, or on Mo or a compound.", "For 42 random fragments and faces, a search twice as long from another seed differed by 0.010 eV a copy on average over 216 counts (4% of their mean change with coverage), and 0.24 at worst, where no atom of the slab had moved by over 0.8 Å. Where one had, it was 0.037 eV a copy on average over 69 counts (11% of their mean change with coverage), and 0.23 at worst.", "In 54 random cases with no spin in the narrower cells, VASP's r²SCAN+rVV10 gave the changes in a copy's mean energy with coverage within 0.011 eV of this program's on average (2.4% of their mean size), and 0.05 eV at worst."], "search": "At each count the learned potential PET-MAD began 64 to 112 relaxations, of ordered and random arrangements and of changes to the lowest. Another learned potential also ranked the lowest, with short anneals. DFT relaxed up to 4 of each count, and a lower one may exist.", "reaction": "Ru(solid) + 5 CH4(g) → Ru(Cp)* + 7.5 H2(g)", "how_to_read": "A further copy's energy is the mean for those added since the row before. Structures have z from the clean slab's highest atom, and leave out H. Distances between copies leave out H.", "clean_face_in_rev-vdW-DF2": {"sides_Å": [[14.66, 0.0], [-4.89, 12.1]], "repeats_of_its_smallest_cell": 14, "work_function_eV": 4.91, "highest_atoms_Å": "Al 8.55 8.64 -2.13; Al 11.00 5.18 -2.13; Al 13.44 1.73 -2.13; Al 6.11 6.91 -2.13; Al 8.55 3.46 -2.13; Al 11.00 0.00 -2.13; Al 1.22 8.64 -2.13; Al 3.66 5.18 -2.13; Al 6.11 1.73 -2.13; Al 3.66 10.37 -2.13; Al -1.22 6.91 -2.13; Al 1.22 3.46 -2.13; Al 3.67 0.00 -2.13; Al -3.67 10.37 -2.13; Ru 6.11 9.50 -2.13; Ru 8.55 6.05 -2.13; Ru 11.00 2.59 -2.13; Ru 3.67 7.78 -2.13; Ru 6.11 4.32 -2.13; Ru 8.55 0.86 -2.13; Ru -1.22 9.50 -2.13; Ru 1.22 6.05 -2.13; Ru 3.67 2.59 -2.13; Ru 1.22 11.23 -2.13; Ru 11.00 7.78 -2.13; Ru -1.22 4.32 -2.13; Ru 1.22 0.86 -2.13; Ru 8.55 11.23 -2.13; Al 7.33 10.37 0.00; Al 9.77 6.91 0.00; Al 12.22 3.46 0.00; Al 4.89 8.64 0.00; Al 7.33 5.19 0.00; Al 9.78 1.73 0.00; Al 0.00 10.37 0.00; Al 2.44 6.91 0.00; Al 4.89 3.46 0.00; Al 7.33 0.00 0.00; Al -2.45 8.64 0.00; Al 0.00 5.18 0.00; Al 2.44 1.73 0.00; Al 0.00 0.00 0.00; Ru 7.33 7.78 -0.03; Ru 9.77 4.32 -0.03; Ru 12.22 0.87 -0.04; Ru 4.88 6.05 -0.04; Ru 7.33 2.59 -0.03; Ru 4.89 11.23 -0.03; Ru 0.00 7.78 -0.04; Ru 2.45 4.32 -0.03; Ru 4.89 0.86 -0.04; Ru 2.44 9.51 -0.03; Ru -2.44 6.05 -0.03; Ru 0.00 2.59 -0.03; Ru -2.44 11.23 -0.04; Ru 9.77 9.50 -0.03"}, "layers": [{"copies": 1, "per_nm²": 0.6, "each_further_copy_eV": {"rev-vdW-DF2": 4.9, "r²SCAN+rVV10": 5.46, "optB88-vdW": 4.86, "RPBE": 6.04, "range": "1.18 eV, 22% of their mean size (0.60 eV without RPBE)", "signs": "agree"}, "in_rev-vdW-DF2": {"copies_by_their_bonds": {"Ru to 2 Al and 2 Ru": 1}, "bonds_to_the_slab_Å": {"Ru–Al": "2.71 to 2.72", "Ru–Ru": "2.39 to 2.40"}, "mean_bader_charge_e": -0.33, "work_function_eV": 4.46, "largest_move_of_a_slab_atom_Å": 0.12, "structure_Å": "Ru 6.11 12.10 1.72; C 5.18 12.91 3.60; C 5.04 11.49 3.63; C 6.34 10.92 3.62; C 7.30 11.99 3.64; C 6.59 13.22 3.64"}}, {"copies": 2, "per_nm²": 1.1, "each_further_copy_eV": {"rev-vdW-DF2": 4.87, "r²SCAN+rVV10": 5.44, "optB88-vdW": 4.82, "RPBE": 6.13, "range": "1.31 eV, 25% of their mean size (0.62 eV without RPBE)", "signs": "agree"}, "mean_of_all_copies_eV": {"rev-vdW-DF2": 4.89, "r²SCAN+rVV10": 5.45, "optB88-vdW": 4.84, "RPBE": 6.08}, "in_rev-vdW-DF2": {"copies_by_their_bonds": {"Ru to 2 Al and 2 Ru": 2}, "bonds_to_the_slab_Å": {"Ru–Al": "2.65 to 2.75", "Ru–Ru": "2.39 to 2.42"}, "to_the_nearest_other_copy_Å": "3.76", "mean_bader_charge_e": -0.39, "work_function_eV": 4.21, "largest_move_of_a_slab_atom_Å": 0.13, "structure_Å": "Ru 1.29 8.56 1.73; C 2.44 9.27 3.57; C 2.49 7.85 3.49; C 1.16 7.34 3.62; C 0.28 8.45 3.75; C 1.07 9.64 3.69; Ru 10.92 10.46 1.73; C 11.12 9.42 3.71; C 11.89 10.63 3.77; C 10.99 11.72 3.61; C 9.66 11.18 3.46; C 9.74 9.76 3.56"}}, {"copies": 3, "per_nm²": 1.7, "each_further_copy_eV": {"rev-vdW-DF2": 4.98, "r²SCAN+rVV10": 5.55, "optB88-vdW": 4.91, "RPBE": 6.27, "range": "1.36 eV, 25% of their mean size (0.64 eV without RPBE)", "signs": "agree"}, "mean_of_all_copies_eV": {"rev-vdW-DF2": 4.92, "r²SCAN+rVV10": 5.48, "optB88-vdW": 4.86, "RPBE": 6.15}, "in_rev-vdW-DF2": {"copies_by_their_bonds": {"Ru to 2 Al and 2 Ru": 3}, "bonds_to_the_slab_Å": {"Ru–Al": "2.62 to 2.78", "Ru–Ru": "2.39 to 2.42"}, "to_the_nearest_other_copy_Å": "3.75 to 3.79", "mean_bader_charge_e": -0.4, "work_function_eV": 4.06, "largest_move_of_a_slab_atom_Å": 0.15, "structure_Å": "Ru 6.07 1.77 1.74; C 7.04 2.30 3.72; C 6.75 0.90 3.69; C 5.32 0.74 3.64; C 4.74 2.04 3.57; C 5.81 3.00 3.61; Ru 10.94 5.23 1.75; C 10.69 4.24 3.76; C 9.77 5.32 3.68; C 10.53 6.53 3.53; C 11.92 6.20 3.58; C 12.02 4.78 3.68; Ru 11.12 -0.15 1.75; C 12.53 -0.57 3.47; C 11.85 0.64 3.76; C 10.45 0.34 3.85; C 10.27 -1.06 3.67; C 11.55 -1.62 3.40"}}, {"copies": 4, "per_nm²": 2.3, "each_further_copy_eV": {"rev-vdW-DF2": 5.05, "r²SCAN+rVV10": 5.62, "optB88-vdW": 4.96, "RPBE": 6.44, "range": "1.48 eV, 27% of their mean size (0.66 eV without RPBE)", "signs": "agree"}, "mean_of_all_copies_eV": {"rev-vdW-DF2": 4.95, "r²SCAN+rVV10": 5.52, "optB88-vdW": 4.89, "RPBE": 6.22}, "in_rev-vdW-DF2": {"copies_by_their_bonds": {"Ru to 2 Al and 2 Ru": 4}, "bonds_to_the_slab_Å": {"Ru–Al": "2.63 to 2.83", "Ru–Ru": "2.39 to 2.42"}, "to_the_nearest_other_copy_Å": "3.72 to 3.73", "mean_bader_charge_e": -0.4, "work_function_eV": 3.99, "largest_move_of_a_slab_atom_Å": 0.13, "structure_Å": "Ru 6.01 1.82 1.75; C 6.92 2.54 3.71; C 6.68 1.13 3.79; C 5.26 0.91 3.70; C 4.64 2.18 3.52; C 5.67 3.18 3.51; Ru 10.88 5.33 1.78; C 10.59 4.50 3.88; C 9.57 5.46 3.63; C 10.21 6.72 3.40; C 11.62 6.55 3.56; C 11.86 5.17 3.82; Ru 1.34 8.51 1.78; C 1.60 9.34 3.88; C 2.64 8.40 3.63; C 2.02 7.12 3.40; C 0.61 7.27 3.55; C 0.34 8.65 3.81; Ru 11.08 -0.07 1.75; C 12.42 -0.42 3.54; C 11.80 0.85 3.70; C 10.38 0.63 3.77; C 10.14 -0.77 3.70; C 11.39 -1.42 3.53"}}, {"copies": 5, "per_nm²": 2.8, "each_further_copy_eV": {"rev-vdW-DF2": 5.46, "r²SCAN+rVV10": 6.04, "optB88-vdW": 5.39, "RPBE": 7.2, "range": "1.81 eV, 30% of their mean size (0.65 eV without RPBE)", "signs": "agree"}, "mean_of_all_copies_eV": {"rev-vdW-DF2": 5.05, "r²SCAN+rVV10": 5.62, "optB88-vdW": 4.99, "RPBE": 6.42}, "in_rev-vdW-DF2": {"copies_by_their_bonds": {"Ru to 2 Al and 2 Ru": 5}, "bonds_to_the_slab_Å": {"Ru–Al": "2.62 to 3.01", "Ru–Ru": "2.39 to 2.66"}, "to_the_nearest_other_copy_Å": "2.76 to 3.54", "contacts_of_bonding_length_between_copies": {"Ru–Ru": 1}, "mean_bader_charge_e": -0.33, "work_function_eV": 3.81, "largest_move_of_a_slab_atom_Å": 0.27, "structure_Å": "Ru 6.30 12.08 2.05; C 6.52 11.53 4.22; C 5.53 12.55 4.08; C 4.46 12.02 3.29; C 4.79 10.66 2.96; C 6.08 10.38 3.50; Ru 10.90 5.34 1.78; C 10.98 4.31 3.77; C 9.60 4.59 3.49; C 9.47 6.00 3.39; C 10.75 6.60 3.65; C 11.68 5.55 3.90; Ru 5.96 1.92 1.81; C 5.97 3.35 3.56; C 6.74 2.22 3.94; C 5.89 1.07 3.92; C 4.57 1.49 3.57; C 4.63 2.89 3.31; Ru -1.11 1.39 2.04; C 0.81 1.00 3.11; C 0.70 2.42 2.99; C -0.49 2.82 3.65; C -1.09 1.66 4.25; C -0.29 0.53 3.90; Ru 1.25 8.62 1.76; C -0.12 8.01 3.49; C 1.04 7.19 3.51; C 2.19 8.03 3.72; C 1.73 9.37 3.84; C 0.31 9.37 3.66"}}, {"copies": 6, "per_nm²": 3.4, "each_further_copy_eV": {"rev-vdW-DF2": 5.44, "r²SCAN+rVV10": 5.96, "optB88-vdW": 5.37, "RPBE": 7.44, "range": "2.07 eV, 34% of their mean size (0.59 eV without RPBE)", "signs": "agree"}, "mean_of_all_copies_eV": {"rev-vdW-DF2": 5.11, "r²SCAN+rVV10": 5.68, "optB88-vdW": 5.05, "RPBE": 6.59}, "in_rev-vdW-DF2": {"copies_by_their_bonds": {"Ru to 2 Al and 2 Ru": 6}, "bonds_to_the_slab_Å": {"Ru–Al": "2.58 to 3.02", "Ru–Ru": "2.39 to 2.70"}, "to_the_nearest_other_copy_Å": "2.74 to 3.37", "contacts_of_bonding_length_between_copies": {"Ru–Ru": 2}, "mean_bader_charge_e": -0.28, "work_function_eV": 3.66, "largest_move_of_a_slab_atom_Å": 0.29, "structure_Å": "Ru -1.34 1.83 2.06; C 0.39 1.78 3.46; C 0.36 3.10 2.91; C -0.90 3.68 3.25; C -1.60 2.76 4.08; C -0.81 1.59 4.22; Ru 6.09 1.90 2.06; C 6.21 1.12 4.14; C 5.41 0.23 3.35; C 4.24 0.94 2.94; C 4.35 2.29 3.40; C 5.55 2.38 4.18; Ru 1.42 8.38 1.83; C 2.23 9.01 3.90; C 2.96 7.90 3.42; C 2.05 6.80 3.27; C 0.76 7.24 3.70; C 0.86 8.61 4.05; Ru 6.40 12.08 2.06; C 6.83 11.14 4.03; C 6.03 12.30 4.25; C 4.78 12.11 3.57; C 4.80 10.81 2.98; C 6.07 10.22 3.24; Ru 11.07 10.08 1.77; C 10.99 8.33 3.21; C 12.25 9.00 3.32; C 12.02 10.31 3.83; C 10.61 10.47 3.97; C 9.97 9.23 3.62; Ru 8.23 3.62 2.03; C 9.92 4.77 2.99; C 9.74 3.50 3.63; C 8.45 3.49 4.25; C 7.80 4.72 3.92; C 8.71 5.51 3.14"}}, {"copies": 7, "per_nm²": 3.9, "each_further_copy_eV": {"rev-vdW-DF2": 6.34, "r²SCAN+rVV10": 6.65, "optB88-vdW": 6.29, "RPBE": 8.8, "range": "2.51 eV, 36% of their mean size (0.36 eV without RPBE)", "signs": "agree"}, "mean_of_all_copies_eV": {"rev-vdW-DF2": 5.29, "r²SCAN+rVV10": 5.82, "optB88-vdW": 5.23, "RPBE": 6.9}, "in_rev-vdW-DF2": {"copies_by_their_bonds": {"Ru to 2 Al and 2 Ru": 5, "C to 1 Ru; H to 1 Ru; Ru to 2 Al and 2 Ru": 1, "Ru to 2 Al and 1 Ru": 1}, "bonds_to_the_slab_Å": {"C–Ru": "2.21", "H–Ru": "1.85", "Ru–Al": "2.45 to 3.06", "Ru–Ru": "2.39 to 3.00"}, "to_the_nearest_other_copy_Å": "2.69 to 3.23", "contacts_of_bonding_length_between_copies": {"Ru–Ru": 2}, "mean_bader_charge_e": -0.42, "work_function_eV": 3.62, "largest_move_of_a_slab_atom_Å": 0.19, "structure_Å": "Ru 5.89 9.65 1.96; C 7.06 7.85 2.24; C 5.80 7.61 2.91; C 5.70 8.55 3.98; C 6.87 9.36 4.00; C 7.70 8.96 2.92; Ru 10.85 0.24 1.98; C 10.04 -0.13 4.17; C 11.29 0.55 4.21; C 11.14 1.80 3.54; C 9.80 1.85 3.04; C 9.12 0.66 3.44; Ru 3.87 3.29 2.02; C 6.03 2.86 2.67; C 5.50 3.98 3.39; C 4.39 3.52 4.16; C 4.19 2.13 3.88; C 5.19 1.73 2.93; Ru -3.64 10.51 1.80; C -2.87 9.99 3.90; C -2.29 11.23 3.49; C -3.35 12.15 3.27; C -4.59 11.48 3.58; C -4.28 10.17 4.02; Ru 1.20 3.58 1.95; C -0.70 3.87 3.07; C 0.12 5.04 3.15; C 1.28 4.69 3.92; C 1.17 3.32 4.28; C -0.07 2.82 3.78; Ru 10.74 5.34 1.82; C 11.43 5.23 4.08; C 10.05 4.89 4.04; C 9.34 5.98 3.49; C 10.30 7.01 3.18; C 11.59 6.55 3.58; Ru 1.16 8.72 1.85; C 1.48 10.23 3.54; C 0.45 9.33 3.96; C 1.01 8.03 4.04; C 2.38 8.11 3.63; C 2.67 9.49 3.36"}}, {"copies": 8, "per_nm²": 4.5, "each_further_copy_eV": {"rev-vdW-DF2": 8.61, "r²SCAN+rVV10": 9.38, "optB88-vdW": 8.65, "RPBE": 10.92, "range": "2.31 eV, 25% of their mean size (0.77 eV without RPBE)", "signs": "agree"}, "mean_of_all_copies_eV": {"rev-vdW-DF2": 5.7, "r²SCAN+rVV10": 6.26, "optB88-vdW": 5.66, "RPBE": 7.41}, "in_rev-vdW-DF2": {"copies_by_their_bonds": {"Ru to 2 Al and 2 Ru": 6, "C to 1 Ru; H to 1 Ru; Ru to 2 Al and 2 Ru": 1, "C to 1 Ru (×2); Ru to 2 Al and 2 Ru": 1}, "bonds_to_the_slab_Å": {"C–Ru": "2.09 to 2.25", "H–Ru": "1.94", "Ru–Al": "2.48 to 3.07", "Ru–Ru": "2.43 to 3.00"}, "to_the_nearest_other_copy_Å": "2.40 to 2.92", "contacts_of_bonding_length_between_copies": {"Ru–Ru": 5, "C–Ru": 1}, "mean_bader_charge_e": -0.36, "work_function_eV": 3.75, "largest_move_of_a_slab_atom_Å": 0.32, "structure_Å": "Ru 6.30 1.52 2.03; C 5.81 -0.34 3.21; C 4.57 0.30 2.91; C 4.61 1.60 3.48; C 5.84 1.74 4.20; C 6.58 0.54 4.04; Ru -0.94 1.70 2.02; C -0.44 1.38 4.31; C 0.60 2.08 3.65; C 0.05 3.30 3.15; C -1.33 3.32 3.47; C -1.63 2.13 4.21; Ru 6.11 6.91 2.07; C 6.80 5.15 4.27; C 7.31 6.44 3.84; C 7.37 7.25 5.06; C 6.90 6.50 6.11; C 6.55 5.20 5.62; Ru 6.09 9.31 2.04; C 4.96 11.20 2.31; C 6.19 11.29 3.08; C 6.13 10.28 4.11; C 4.91 9.58 4.00; C 4.19 10.11 2.89; Ru -1.34 7.12 1.95; C -2.52 7.89 3.90; C -1.33 8.66 3.69; C -0.22 7.80 3.84; C -0.73 6.48 4.07; C -2.15 6.55 4.13; Ru 8.41 11.16 1.93; C 11.00 9.99 1.87; C 10.13 8.80 2.00; C 9.09 9.18 2.98; C 9.45 10.37 3.65; C 10.41 11.01 2.78; Ru 8.57 2.98 2.07; C 9.46 4.16 3.88; C 8.85 2.97 4.37; C 9.48 1.86 3.74; C 10.46 2.37 2.83; C 10.45 3.80 2.93; Ru 3.85 5.68 2.02; C 2.01 5.83 3.15; C 2.89 6.88 3.56; C 4.03 6.29 4.18; C 3.86 4.87 4.13; C 2.63 4.59 3.50"}}], "denser_layers": "With 9 copies PET-MAD's relaxations left no such layer: a copy broke up (48 starts); two copies came within bonding distance (16 starts). DFT didn't try that count. Beyond 7 in the cell further copies bind over 3.5 eV more weakly than a lone one in rev-vdW-DF2, so those rows are forced packings. A real layer may saturate well before that.", "lower_structures": ["In rev-vdW-DF2, with 8 in the cell, a start in which a copy broke up ended 0.17 eV a cell lower, so that layer is at best metastable."], "whether_the_methods_agree_on_further_copies": {"margin_eV": 0.05, "on_each_member's_sign": {"agree": 8, "disagree": 0}, "on_each_pair's_order": {"agree": 25, "disagree": 1, "too_close_to_tell": 2}}, "run_times": ["a search for a fragment's layers with the learned potential PET-MAD (211 atoms): 6,013 s on 16 vCPUs (AMD EPYC).", "anneals by molecular dynamics, and relaxations with a learned potential, and not DFT, 8 runs (123 to 200 atoms): 115 to 144 s each on one shared H100.", "relaxations with a learned potential, and not DFT, 8 runs (123 to 200 atoms): 2 to 3 s each on one shared H100.", "rev-vdW-DF2 relaxation of a slab in our DFT code, 32 runs (112 to 200 atoms): 59 to 4,416 s each on 16 vCPUs (AMD EPYC, Intel Xeon).", "rev-vdW-DF2 single point on a slab in our DFT code, with a search for lower electronic states, 10 runs (112 to 200 atoms): 43 to 1,091 s each on 16 vCPUs (AMD EPYC, Intel Xeon).", "r²SCAN+rVV10 single point on a slab in our DFT code, with a search for lower electronic states, 9 runs (112 to 200 atoms): 177 to 1,316 s each on 16 vCPUs (AMD EPYC, Intel Xeon).", "optB88-vdW single point on a slab in our DFT code, with a search for lower electronic states, 9 runs (112 to 200 atoms): 78 to 302 s each on 16 vCPUs (AMD EPYC, Intel Xeon).", "RPBE single point on a slab in our DFT code, with a search for lower electronic states, 9 runs (112 to 200 atoms): 69 to 293 s each on 16 vCPUs (AMD EPYC, Intel Xeon)."]}